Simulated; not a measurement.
{"formula": "Ba8FeNb6O24", "space_group": "C2/m", "property": "relaxed structure and formation energy", "method": {"name": "r²SCAN+U (U = 2.5 eV on Fe)", "program": "dft", "known_error": "On oxides and halides with a U in our tests, it missed measured formation enthalpies by 0.03 eV per atom and volumes by 1% on average. Its competing phases and elements may have used any of our builds. Put on one zero, their energies agreed within 0.13 meV per atom in nine of ten, but about one magnetic run in fifty ended in another state."}, "notes": ["A learned potential took the relaxation's first steps, and DFT finished it. No distortion of lower symmetry was looked for, except any that an order of spins or orbitals brings, so the crystal may be unstable against one.", "The hull is built from a list of measured and predicted phases of these elements, in the same method. Most of those were relaxed by a learned potential and then loosely by DFT, which in a few left the potential's cell as it was.", "The energies of the metals with a U, and of O₂, F₂ and Cl₂, each have a shift that is fitted to measured formation enthalpies.", "A label such as Ba1 counts that element's sites, in the structure's order.", "The formation energy is relative to bcc Ba, Fe's fitted energy, bcc Nb and O₂'s fitted energy.", "Our list of phases has no other structure of this formula, so none was compared.", "Its gap is called direct or indirect in the zone of the magnetic cell, which is twice as large as the crystal's primitive cell and folds its bands.", "In our tests on oxides, the gap in r²SCAN with a U missed measured ones by 0.5 eV on average, and was about as often too wide as too narrow.", "r²SCAN+U can choose the wrong magnetic order, or give one to a crystal that really has none.", "With a U, an order of the d orbitals can distort a crystal far more than it really does."], "caution": "Some of these results are doubtful; see the notes after them.", "values": {"formation_energy_eV_per_atom": -3.221, "energy_above_hull_meV_per_atom": 0, "band_gap_eV": 1.55, "gap_is_direct": false, "least_direct_gap_eV": 1.69, "density_g_per_cm3": 6.29, "volume_Å3_per_atom": 14.19, "magnetic_order": "antiferromagnetic", "kind_of_order_is_decided_in_this_method": true, "net_moment_μB_per_formula_unit": 0.0, "dimensions_of_bonding": 3, "is_polar": false, "nearest_neighbours_Å": {"Nb–O": 1.84, "Fe–O": 2.13, "Ba–O": 2.71}, "neighbours": {"Ba1, Ba2 and Ba4": "12 O at 2.71 to 3.00 Å [BaO₁₂ cuboctahedron]", "Ba3": "12 O (3 at 2.76, 6 at 2.95 and 3 at 3.26 Å) [BaO₁₂ anticuboctahedron]", "Fe": "6 O (4 at 2.13 and 2 at 2.19 Å) [FeO₆ octahedron]", "Nb1": "6 O (3 at 1.84, 1 at 2.25 and 2 at 2.26 Å) [NbO₆ octahedron, uneven bonds, angles 82 to 101°]", "Nb2 and Nb3": "6 O at 1.92 to 2.11 Å [NbO₆ octahedron, uneven bonds, angles 87 to 95°]", "O1 and O5": "1 Nb at 1.84 Å and 4 Ba at 2.71 to 2.95 Å", "O2 and O7": "2 Nb (1 at 1.94 and 1 at 2.25 to 2.26 Å) (170 to 171° apart) and 4 Ba at 2.86 to 3.26 Å", "O3 and O6": "1 Nb at 1.92 to 1.93 Å, 1 Fe at 2.13 to 2.19 Å (Nb–O–Fe 177 to 178°) and 4 Ba at 2.86 to 2.93 Å", "O4 and O8": "2 Nb at 2.07 to 2.11 Å (179° apart) and 4 Ba at 2.89 to 3.00 Å"}, "shortest_distances_of_other_pairs_Å": {"Ba–Nb": 3.48, "Ba–Fe": 3.52, "Ba–Ba": 3.75}, "lowest_mixture_of_other_formulas": [{"formula": "Ba5Nb4O15", "space_group": "P-3m1", "share_of_atoms": 0.615, "formation_energy_eV_per_atom": -3.303, "structure_is_from": "the Materials Project"}, {"formula": "Ba3FeNb2O9", "space_group": "P-3m1", "share_of_atoms": 0.385, "formation_energy_eV_per_atom": -3.089, "structure_is_from": "our own calculations"}], "energy_above_that_mixture_meV_per_atom": 0}, "structure": {"cell": {"a": 10.062, "b": 5.812, "c": 18.932, "beta": 90.28}, "sites": [["Ba", "4i", 0.0029, 0, 0.8138], ["Ba", "4i", 0.3301, 0, 0.0619], ["Ba", "4i", 0.3329, 0, 0.456], ["Ba", "4i", 0.3351, 0, 0.6821], ["Fe", "2a", 0, 0, 0], ["Nb", "4i", 0.001, 0, 0.6145], ["Nb", "4i", 0.3311, 0, 0.2539], ["Nb", "4i", 0.3362, 0, 0.878], ["O", "4i", 0.1643, 0, 0.5707], ["O", "4i", 0.1669, 0, 0.3075], ["O", "4i", 0.1771, 0, 0.9333], ["O", "4i", 0.4943, 0, 0.1874], ["O", "8j", 0.0809, 0.2453, 0.4294], ["O", "8j", 0.0828, 0.2601, 0.066], ["O", "8j", 0.0869, 0.2539, 0.6925], ["O", "8j", 0.2467, 0.2482, 0.1875]], "relaxed_in": "r²SCAN+U (U = 2.5 eV on Fe)", "before_relaxation": {"source": "a calculated one from the Open Quantum Materials Database", "space_group": "P-3m1", "cell": {"a": 5.809, "c": 18.953}, "sites": [["Ba", "2c", 0, 0, 0.187], ["Ba", "2d", "1/3", "2/3", 0.0615], ["Ba", "2d", "1/3", "2/3", 0.455], ["Ba", "2d", "1/3", "2/3", 0.6814], ["Fe", "1a", 0, 0, 0], ["Nb", "2c", 0, 0, 0.3867], ["Nb", "2d", "1/3", "2/3", 0.2539], ["Nb", "2d", "1/3", "2/3", 0.8784], ["O", "6i", 0.1659, 0.8341, 0.569], ["O", "6i", 0.1676, 0.8324, 0.3083], ["O", "6i", 0.17, 0.83, 0.9357], ["O", "6i", 0.4989, 0.5011, 0.1871]]}}, "notes_on_the_results": {"notes": ["The crystal's structure is within 0.1 Å of space group P-3m1.", "The crystal's relaxation began in space group P-3m1 with 39 atoms in the primitive cell, and didn't keep that symmetry.", "Through its 12 O, each Ba shares faces with 6 to 7 Ba, 0 to 3 Fe and 4 to 7 Nb, and corners with 9 to 12 Ba and 0 to 3 Nb. Through its 6 O, Fe shares faces with 8 Ba, and corners with 6 Nb. Through its 6 O, Nb1 shares faces with 7 Ba, and corners with 3 Ba and 3 Nb (Nb–O–Nb 170 to 171°). Through its 6 O, Nb2 shares faces with 8 Ba, and corners with 6 Nb (Nb–O–Nb 170 to 179°). Through its 6 O, Nb3 shares faces with 8 Ba, and corners with 3 Fe and 3 Nb (Nb–O–Nb 179°).", "Occupations of the d shells' natural orbitals, out of 1 for each spin, with U = 2.5 eV on Fe: Fe, majority 1.00 × 2, 0.99 × 3 and minority 0.95, 0.12, 0.09, 0.04 × 2.", "The electrons with a U may settle in several states, and this is the lowest that a search found in this cell. The orbitals with a U have less symmetry than the starting structure, and the atoms were free to follow."]}, "run_times": {"relaxation_and_ground_state": ["The learned potential PET-OMat, first guess at the structure, which DFT may not use (39 atoms): 11 s on 4 vCPUs (AMD EPYC).", "r²SCAN+U single point (39 atoms, 36 k-points, spin-polarised): 33 s on 16 vCPUs (AMD EPYC).", "r²SCAN+U search for the lowest filling of the orbitals, 2 runs (39 atoms, 9 k-points, spin-polarised, light settings): 10 to 14 min each on 4 vCPUs (AMD EPYC).", "r²SCAN+U search for the lowest filling of the orbitals (78 atoms, 4 k-points, spin-polarised, light settings): 38 s on 16 vCPUs (AMD EPYC).", "r²SCAN+U single point, 19 runs (spin-polarised): from 17 s (39 atoms, 16 k-points, light settings) to 86 s (78 atoms, 16 k-points, light settings) on 16 vCPUs (AMD EPYC), summing to 9.8 min.", "r²SCAN+U single point (39 atoms, 16 k-points, light settings): 18 s on 4 vCPUs (AMD EPYC).", "r²SCAN+U relaxation, 6 runs (spin-polarised): from 52 s (39 atoms, 16 k-points, 6 steps) to 4.2 min (78 atoms, 48 k-points, 2 steps) on 16 vCPUs (AMD EPYC), summing to 9.4 min.", "r²SCAN+U single point with band energies, 2 runs (78 atoms, 48 k-points, spin-polarised): 4.3 min (bands at 49 k-points) and 4.6 min (bands at 44 k-points) on 16 vCPUs (AMD EPYC).", "Together these used 9.4 vCPU-hours."]}}